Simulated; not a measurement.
{"formula": "Sm2O2Se", "space_group": "P-3m1", "property": "orbital make-up of the electronic states", "method": {"name": "r²SCAN, with Löwdin's projections of the states", "program": "our DFT code", "known_error": "In our tests on 61 crystals, our DFT code and VASP agreed within 0.05 eV on a centre and 1 point on a share nine times in ten, but another choice of orbitals often changes a share by 10 to 60% of itself, and typically moves a centre by 0.1 eV, or by 0.3 for an early metal's d and 0.7 for a metal's p."}, "notes": ["Our DFT code projects the states on free atoms' orbitals, made orthogonal by Löwdin's method, and our own script averages over energy, so counts and shares are approximate.", "A shell's centre is the mean energy of the middle 80% of its filled states, over all its element's atoms, and its marks are the means around their 10% and 90% points. Its count includes its share of the bonds, so a formally empty shell has one too.", "What a shell has below the lowest energy that is counted, as in the 2s bands of N, O and F, is left out, so its count can be short.", "Energies are from the valence-band top, and states are counted down to −12 eV. A shell may have gaps between its marks, so its centre is a mean and needn't be a level. Weight in a distant band can pull a mark far out, and the centre too.", "The shares of the highest filled and the lowest empty state are means over any states that are degenerate with them. Those within 0.3 eV can differ, since a flatter band nearby can outweigh that state.", "The rest of the states lies in shells that aren't named, such as most elements' outer s, or in no orbital, as between the atoms. Most metals' empty p shells aren't projected on, so their neighbours' counts and shares take in part of that weight.", "The d shell of Sm is wide enough to take in part of the neighbours' states, so its weight in the filled states can be too high.", "These states are calculated without spin–orbit coupling, which would split Se 4p.", "The remaining notes are on the crystal's structure and ground state.", "Sm is calculated as trivalent, with its 4f electrons held in the core, so their moment and levels are left out. Its PAW file is pslibrary's, regenerated with an added f projector that was set by agreement with VASP.", "The gap in r²SCAN is usually too narrow, but the 4f levels that are left out, above all Pr's and Tb's, can really lie inside a wide gap, and make the real one narrower still."], "caution": "The crystal's structure or ground state is in some doubt; see the notes after the results.", "structure": {"cell": {"a": 3.935, "c": 6.943}, "sites": [["Sm", "2d", "1/3", "2/3", 0.2895], ["O", "2d", "1/3", "2/3", 0.6254], ["Se", "1a", 0, 0, 0]], "relaxed_in": "r²SCAN", "starting_structure": "a measured one from the Crystallography Open Database"}, "values": {"filled_shells": {"Sm 5d": {"electrons_per_atom": 1.4, "centre_eV": -3.2, "lower_mark_eV": -6.2, "upper_mark_eV": -1.4}, "O 2p": {"electrons_per_atom": 4.9, "centre_eV": -3.06, "lower_mark_eV": -4.0, "upper_mark_eV": -1.7}, "Se 4p": {"electrons_per_atom": 4.7, "centre_eV": -1.62, "lower_mark_eV": -3.3, "upper_mark_eV": -0.6}}, "shares_within_0.3_eV_of_the_valence_band_top_percent": {"Se 4p": 83, "O 2p": 8, "Sm 5d": 7, "the rest": 1}, "shares_within_0.3_eV_of_the_conduction_band_bottom_percent": {"Sm 5d": 86, "O 2p": 9, "Se 4p": 1, "the rest": 4}, "shares_of_the_highest_filled_state_percent": {"Se 4p": 86, "O 2p": 9, "Sm 5d": 3, "the rest": 1}, "shares_of_the_lowest_empty_state_percent": {"Sm 5d": 90, "O 2p": 6, "the rest": 4}}, "ground_state": {"method": "r²SCAN", "program": "our DFT code", "energy_above_hull_meV_per_atom": 0, "magnetic_order_without_4f_moments": "none"}, "notes_on_the_results": {"notes": ["The remaining notes are on the crystal's structure and ground state.", "Learned potentials relaxed some other structures of this formula and put them higher, and DFT didn't calculate them, so one may still be lower."]}, "run_times": {"this_property": ["Our DFT code, r²SCAN single point with density of states (5 atoms, 256 k-points, 2,048-point k-mesh for the density of states): 15 s on 4 vCPUs (AMD EPYC)."]}}